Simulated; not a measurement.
{"step": "Ru(cymene)* + O* → Ru* + cyclo[C(CH(CH3)2)CH(O)CHC(CH3)CHCH]*", "abbreviations": {"cymene": "p-cymene, C10H14"}, "face": "Ru(0001)", "about": "Part of a network of reactions for the thermal atomic layer deposition of Ru on itself. The slab was cut from the crystal at rev-vdW-DF2's lattice (a = 2.711, c = 4.276 Å), and is 6.4 Å thick, with its lowest 50% of atoms held. In rev-vdW-DF2's tests of this slab with Cl, CO and an adatom, a finer k-mesh than the energies' moved an energy of adsorption by up to 0.01 eV (0.5%), a wider cell (where the site was the same) by 0.01 eV (0.6%), and more held layers by 0.07 eV (3.3%), where the percentages are of those energies' mean size.", "method": "Plane-wave PAW DFT in our DFT code. rev-vdW-DF2 made the structures and vibrations, from starts that learned potentials proposed, and r²SCAN+rVV10, optB88-vdW and RPBE are single points on those structures. optB88-vdW is close kin to rev-vdW-DF2, so their agreement shows little, and RPBE has no dispersion, so it binds large fragments too weakly. A star marks what is adsorbed. Each fragment is alone in its cell on a clean face, where a film that grows is crowded and rough. Energies are electronic, with no zero-point energy unless they say so. The slab is Ru100, with its lowest 50 atoms held, in a cell of 1.59 nm² by 25 Å, with a dipole correction. Its k-mesh is 2×2 shifted for structures and 3×3 shifted for energies, which are extrapolated from a Gaussian smearing of 0.2 eV. Each energy had a search for lower electronic states. rev-vdW-DF2's also tested for a magnet, and the other methods have spin only where it found one. Wavenumbers are with the slab held still, so by the reduced mass the stretch of a bond to one of its atoms is too low, by up to about half where that atom is much the lighter. Reactants and products are each at their lowest found, and apart, from runs that aren't among those timed here. Atoms count as bonded within 1.22 times the sum of their covalent radii plus 0.1 Å, and hollows of different stacking aren't told apart.", "search": "The learned potential PET-MAD began 64 scans, and refined the lowest. Another learned potential climbed from 32 copies of the lowest tops. DFT tried 1 of the lowest paths, and a lower one may exist. Moves between sites and conformers are taken to be faster than the step. One calculator jumped between all these structures, which is the likely cause of any warning on its trajectory's energy.", "known_errors": ["Against 15 barriers of small molecules on Ru, Rh, Ir and NiAl, derived from measurements (three are those of functionals that match molecular beams, one of them RPBE), the mean absolute error was 0.41 eV (46% of the mean size) in rev-vdW-DF2, 0.50 (55%) in r²SCAN+rVV10, 0.35 (39%) in optB88-vdW and 0.16 (18%) in RPBE. On average rev-vdW-DF2 put the 7 from the gas 0.56 eV (77%) too low, the 5 splittings on the surface 0.29 eV (31%) too low and the 3 recombinations 0.28 eV (22%) too high. In rev-vdW-DF2, 29 differences between them of over 0.2 eV (0.87 on average) were 58% off, and 86% had the right sign. So rev-vdW-DF2 missed our pass mark (0.2 eV and 25%, with differences under 50% off and 85% right in sign). RPBE met it. Trends between faces are barely tested. No measured case had a halogen, a precursor or a large ligand, or was on Mo or a silicide.", "In all 26 whole reactions that were checked against tabulated enthalpies (of metal halides, carbonyls and RuO₄), all four methods put the way from the gaseous precursor to the film too far uphill, by a mean 1.6 to 1.9 eV a molecule (47% to 57% of the mean size). Their spread doesn't show this error, and how it's shared among the steps is unknown.", "A random 162 steps were searched again on PET-MAD alone, about three times as hard and from another seed. In rev-vdW-DF2 its top was over 0.1 eV lower (about 14% of a typical barrier) in 24, and that much higher in 11. Only 10 of the lower ones were converged saddles that lead to the products, and those were at most 0.5 eV lower.", "As a test of the program alone, VASP made r²SCAN+rVV10 single points on the same structures for 1099 steps of smaller fragments without spin. Its barriers differed from our DFT code's by a mean 0.004 eV (0.6% of their mean size), and by at most 0.03."], "outcome": "The top is a saddle that was converged on DFT's forces, with a negative curvature along its mode. DFT relaxations from its two sides gave the structures before and after it. Those could stop at 0.05 eV/Å, so either may be a shelf and no true minimum. It's the highest point of a path of several stages, not all of which DFT followed.", "top_above_the_reactants_eV": {"rev-vdW-DF2": 2.1, "r²SCAN+rVV10": 2.17, "optB88-vdW": 2.19, "RPBE": 2.89, "range": "0.79 eV, 34% of their mean size (0.09 eV without RPBE)"}, "reaction_energy_eV": {"rev-vdW-DF2": 1.14, "r²SCAN+rVV10": 1.14, "optB88-vdW": 1.34, "RPBE": 2.15, "range": "1.01 eV, 70% of their mean size (0.20 eV without RPBE)", "signs": "agree"}, "rates": {"about": "By transition-state theory, at kT/h over the highest in free energy of the top and the two sides, with no tunnelling, diffusion or count of equivalent paths. Where two fragments meet, a constant is per site, and is to be multiplied by both coverages. The adsorbate's atoms vibrate harmonically on a rigid slab, with imaginary modes and those under 50 cm⁻¹ raised to that, which understates the entropy of what is loosely bound.", "°C": [200, 300, 400], "forward": {"rev-vdW-DF2_zero_point_change_to_the_top_eV": -0.09, "rev-vdW-DF2_prefactor_over_the_top_at_300_°C_per_s": "4.4e+11", "log10_rate_constant_per_s": {"rev-vdW-DF2": [-9.8, -6.0, -3.4], "r²SCAN+rVV10": [-10.5, -6.6, -3.9], "optB88-vdW": [-10.7, -6.8, -4.0], "RPBE": [-18.1, -12.9, -9.3], "range": [8.3, 6.9, 5.9], "range_without_RPBE": [0.9, 0.8, 0.6]}}, "backward": {"rev-vdW-DF2_zero_point_change_to_the_top_eV": 0.0, "rev-vdW-DF2_prefactor_over_the_top_at_300_°C_per_s": "2.4e+13", "log10_rate_constant_per_s": {"rev-vdW-DF2": [3.0, 4.9, 6.2], "r²SCAN+rVV10": [2.4, 4.4, 5.7], "optB88-vdW": [4.3, 5.9, 7.1], "RPBE": [5.5, 6.9, 7.9], "range": [3.1, 2.5, 2.2], "range_without_RPBE": [1.9, 1.5, 1.4]}}}, "in_rev-vdW-DF2": {"apart": {"Ru(cymene)*": "Ru to 3 Ru", "O*": "O to 3 Ru", "Ru*": "Ru to 3 Ru", "cyclo[C(CH(CH3)2)CH(O)CHC(CH3)CHCH]*": "H to 1 Ru; C to 1 Ru (×5); O to 1 Ru"}, "along_the_path": {"before": {"eV_against_the_top_on_the_structures_mesh": -0.22, "parting_Ru1–C7_Å": 2.2, "forming_C9–O26_Å": 1.46, "bonded": "Ru to 3 Ru; C to 1 Ru (×2); C to 2 Ru; O to 2 Ru"}, "top": {"eV_against_the_top_on_the_structures_mesh": 0.0, "parting_Ru1–C7_Å": 2.72, "forming_C9–O26_Å": 1.46, "bonded": "Ru to 3 Ru; C to 1 Ru (×2); C to 2 Ru; O to 2 Ru"}, "after": {"eV_against_the_top_on_the_structures_mesh": -0.15, "parting_Ru1–C7_Å": 3.7, "forming_C9–O26_Å": 1.48, "bonded": "Ru to 3 Ru; C to 1 Ru (×2); C to 3 Ru; O to 2 Ru"}}, "at_the_top": {"bonds_to_the_slab_Å": {"Ru1–Ru(s)": [2.29, 2.35, 2.68], "C11–Ru(s)": [2.22], "C22–Ru(s)": [2.44, 2.45], "C24–Ru(s)": [2.19], "O26–Ru(s)": [2.09, 2.15]}, "own_bonds_Å": {"C2–C6": 1.51, "C6–C7": 1.38, "C7–C9": 1.52, "C9–C11": 1.55, "C11–C12": 1.54, "C12–C14": 1.52, "C12–C18": 1.54, "C11–C22": 1.45, "C6–C24": 1.46, "C22–C24": 1.45, "C9–O26": 1.46}, "bader_charge_e": -0.82, "bader_charges_e": {"Ru1": 0.03, "C2": -0.0, "C6": -0.03, "C7": -0.1, "C9": 0.44, "C11": -0.12, "C12": 0.08, "C14": 0.02, "C18": 0.02, "C22": -0.15, "C24": -0.12, "O26": -0.96}, "work_function_eV": {"clean": 5.29, "with_it": 4.21}, "d_band_centre_of_the_bonded_atoms_when_clean_eV": -1.46, "largest_move_of_a_slab_atom_Å": 0.18, "wavenumbers_cm-1": "74i 59 70 83 88 120 130 141 158 161 184 200 213 234 238 284 329 340 369 385 410 464 472 506 559 576 609 685 746 764 788 825 838 880 899 904 934 953 975 997 1033 1056 1073 1100 1138 1151 1187 1247 1257 1261 1278 1305 1332 1345 1349 1357 1361 1365 1409 1419 1422 1441 1445 1529 2733 2813 2839 2898 2908 2927 2950 2958 2976 2995 3005 3007 3010 3019", "structure_Å": "Ru1 0.00 0.00 1.74; C2 2.17 -0.59 3.68; H3 2.78 -0.90 4.55; H4 1.35 0.04 4.07; H5 2.81 0.04 3.04; C6 1.68 -1.81 2.95; C7 0.40 -2.31 3.14; H8 -0.27 -1.81 3.84; C9 -0.01 -3.69 2.68; H10 -0.57 -4.16 3.52; C11 1.14 -4.64 2.27; C12 1.24 -5.93 3.11; H13 2.05 -6.53 2.66; C14 -0.01 -6.79 3.14; H15 0.14 -7.70 3.74; H16 -0.31 -7.14 2.12; H17 -0.90 -6.26 3.53; C18 1.67 -5.59 4.56; H19 2.60 -5.01 4.57; H20 1.83 -6.51 5.13; H21 0.89 -5.00 5.07; C22 2.42 -4.02 2.03; H23 3.31 -4.68 2.19; C24 2.68 -2.60 2.24; H25 3.72 -2.35 2.50; O26 -1.02 -3.57 1.63; Ru(s) -1.59 -0.33 0.04; Ru(s) 1.45 -0.34 0.00; Ru(s) -0.08 2.12 0.10; Ru(s) 1.30 -4.97 0.08; Ru(s) 2.68 -2.61 0.05; Ru(s) -1.42 -4.94 0.02; Ru(s) -0.14 -2.63 -0.02"}}, "notes": ["Whatever has over nine atoms other than H is in a wider cell than the rest. Each energy is taken against its own cell's clean slab."], "run_times": ["a search for a fragment's poses with the learned potential PET-MAD (125 atoms): 453 s on 16 vCPUs (AMD EPYC).", "a search for a step's saddles with the learned potential PET-MAD (126 atoms): 7,191 s on 16 vCPUs (AMD EPYC).", "rev-vdW-DF2 search for a saddle and its ends in our DFT code, with the learned potential PET-MAD choosing the steps (126 atoms): 1,868 s on 16 vCPUs (AMD EPYC).", "rev-vdW-DF2 relaxation of a slab in our DFT code (100 atoms): 82 s on 16 vCPUs (AMD EPYC).", "rev-vdW-DF2 single point on a slab in our DFT code, with a search for lower electronic states, 3 runs (100 to 126 atoms): 47 to 1,153 s each on 16 vCPUs (AMD EPYC).", "r²SCAN+rVV10 single point on a slab in our DFT code, with a search for lower electronic states, 2 runs (100 to 126 atoms): 266 to 630 s each on 16 vCPUs (AMD EPYC).", "optB88-vdW single point on a slab in our DFT code, with a search for lower electronic states, 2 runs (100 to 126 atoms): 78 to 177 s each on 16 vCPUs (AMD EPYC).", "RPBE single point on a slab in our DFT code, with a search for lower electronic states, 2 runs (100 to 126 atoms): 54 to 87 s each on 16 vCPUs (AMD EPYC).", "searches for saddles and their ends with a learned potential, and not DFT (126 atoms): 9 s on one shared H100.", "rev-vdW-DF2 force constants of an adsorbate by finite differences in our DFT code, 5 runs (126 atoms): 1,325 to 1,692 s each on 16 vCPUs (AMD EPYC)."]}